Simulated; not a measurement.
{"formula": "Tl3Bi2SbSe6", "space_group": "C2/m", "property": "orbital make-up of the electronic states", "method": {"name": "r²SCAN+rVV10, with Löwdin's projections of the states", "program": "our DFT code", "known_error": "In our tests on 61 crystals, our DFT code and VASP agreed within 0.05 eV on a centre and 1 point on a share nine times in ten, but another choice of orbitals often changes a share by 10 to 60% of itself, and typically moves a centre by 0.1 eV, or by 0.3 for an early metal's d and 0.7 for a metal's p."}, "notes": ["Our DFT code projects the states on free atoms' orbitals, made orthogonal by Löwdin's method, and our own script averages over energy, so counts and shares are approximate.", "A shell's centre is the mean energy of the middle 80% of its filled states, over all its element's atoms, and its marks are the means around their 10% and 90% points. Its count includes its share of the bonds, so a formally empty shell has one too.", "Energies are from the valence-band top, and states are counted down to −17 eV. A shell may have gaps between its marks, so its centre is a mean and needn't be a level. Weight in a distant band can pull a mark far out, and the centre too.", "The shares of the highest filled and the lowest empty state are means over any states that are degenerate with them. Those within 0.3 eV can differ, since a flatter band nearby can outweigh that state.", "The rest of the states lies in shells that aren't named, such as most elements' outer s, or in no orbital, as between the atoms.", "These states are calculated without spin–orbit coupling, which would split Bi 6p, Sb 5p, Se 4p and Tl 6p, and could mix or swap the make-up of the band edges.", "The remaining notes are on the crystal's structure and ground state.", "The ground state's two gaps alone don't show whether spin–orbit coupling has inverted the bands.", "Without spin–orbit coupling, the gap in r²SCAN+rVV10 of a compound of Pb, Bi or Po can be far wider than the real one, as it is in PbTe and Bi₂Te₃."], "values": {"filled_shells": {"Tl 6s": {"electrons_per_atom": 1.9, "centre_eV": -5.11, "lower_mark_eV": -6.3, "upper_mark_eV": -1.3}, "Tl 6p": {"electrons_per_atom": 1.0, "centre_eV": null, "lower_mark_eV": null, "upper_mark_eV": -1.4}, "Bi 6s": {"electrons_per_atom": 2.0, "centre_eV": -10.79, "lower_mark_eV": -14.1, "upper_mark_eV": -4.1}, "Bi 6p": {"electrons_per_atom": 2.3, "centre_eV": null, "lower_mark_eV": null, "upper_mark_eV": -2.4}, "Sb 5s": {"electrons_per_atom": 1.9, "centre_eV": -8.54, "lower_mark_eV": -12.5, "upper_mark_eV": -1.1}, "Sb 5p": {"electrons_per_atom": 2.4, "centre_eV": null, "lower_mark_eV": null, "upper_mark_eV": -2.5}, "Se 4p": {"electrons_per_atom": 4.5, "centre_eV": -2.84, "lower_mark_eV": -5.9, "upper_mark_eV": -1.1}}, "shares_within_0.3_eV_of_the_valence_band_top_percent": {"Se 4p": 59, "Tl 6s": 15, "Sb 5s": 7, "Bi 6p": 5, "Bi 6s": 3, "Tl 6p": 3, "Sb 5p": 3, "the rest": 4}, "shares_within_0.3_eV_of_the_conduction_band_bottom_percent": {"Bi 6p": 30, "Tl 6p": 23, "Sb 5p": 15, "Se 4p": 10, "Tl 6s": 1, "the rest": 19}, "shares_of_the_highest_filled_state_percent": {"Se 4p": 65, "Tl 6s": 19, "Sb 5s": 8, "Bi 6s": 4, "the rest": 3}, "shares_of_the_lowest_empty_state_percent": {"Bi 6p": 39, "Sb 5p": 20, "Tl 6p": 16, "Se 4p": 2, "the rest": 23}}, "structure": {"cell": {"a": 7.31, "b": 12.656, "c": 7.915, "beta": 107.92}, "sites": [["Tl", "2a", 0, 0, 0], ["Tl", "4g", 0, 0.3308, 0], ["Bi", "4h", 0, 0.1664, 0.5], ["Sb", "2d", 0, 0.5, 0.5], ["Se", "4i", 0.2456, 0, 0.7187], ["Se", "8j", 0.2358, 0.3362, 0.7164]], "relaxed_in": "r²SCAN+rVV10", "starting_structure": "a calculated one from the Alexandria database"}, "ground_state": {"method": "r²SCAN+rVV10", "program": "our DFT code", "energy_above_hull_meV_per_atom": 2, "magnetic_order": "none"}, "notes_on_the_results": {"notes": ["Part of Tl 6p lies far down, among the s bands, which pull its lower mark down to −13.6 eV, and can pull its centre too, which comes out at −5.00 eV, so neither is given as a value.", "Part of Bi 6p lies far down, among the s bands, which pull its lower mark down to −11.1 eV, and can pull its centre too, which comes out at −4.32 eV, so neither is given as a value.", "Part of Sb 5p lies far down, among the s bands, which pull its lower mark down to −10.8 eV, and can pull its centre too, which comes out at −4.40 eV, so neither is given as a value."]}, "run_times": {"this_property": ["Our DFT code, r²SCAN+rVV10 single point with density of states (12 atoms, 100 k-points, 648-point k-mesh for the density of states): 55 s on 16 vCPUs (AMD EPYC)."]}}